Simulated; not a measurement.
{"material": "amorphous SiO₂/largely crystalline HfO₂ with an oxide layer of 75% Li and 25% Y", "family": "dipole layers between amorphous silica and largely crystalline hafnia", "design": {"dopant": "Y", "codopant": "Li", "share": 75}, "added_cations_1e14_per_cm2": {"Li": 5.44, "Y": 1.81}, "method": "Learned potentials made this structure. NEP89 quenched the two films, and PET-MAD relaxed them, and then, with every mass set to 25 u, melted the middle of the stack at 5000 K, held it at 3200 K for 4.5 ps, cooled it to 1400 K in 9 ps and then to 100 K, and relaxed it. r²SCAN at 500 eV (PAW, Γ point, dipole correction) then relaxed it for up to 12 steps, towards 0.12 eV/Å. Atoms tagged 0 stayed where the potentials put them, and those tagged 2 moved as one body. The undoped stacks' and crystalline oxides' values were calculated beforehand in the DFT code, with the same PAW files. A threshold shift is the vacuum step of a blank, which is the same stack with a layer of HfO₂, less this stack's.", "check_against_measurements": "This method missed its check: for six elements, differences between mean shifts were 0.32 V off, where 0.25 was allowed and predicting no change gives 0.44. That supports a large change's direction, and not its size. The other quantities are unchecked. No measured shift was compared for Li. Measured with Y alone, in other stacks: −0.14 V for 0.1 nm of its oxide, and −0.22 V for 0.7 nm (Zheng et al., IEEE Transactions on Electron Devices, 2022).", "limits": "There is no silicon channel, gate metal or fixed charge, and the layer was put at the interface by hand. The potentials have no explicit long-range electrostatics. PET-MAD's energies favour large dipoles more than r²SCAN's do, so it probably exaggerates differences between layers. The slab's free faces can set its gap. The melt's height is fixed by an assumed volume for each oxide, which the added thickness mostly repeats.", "note": "This is one small glass. Its step scatters from glass to glass by 0.6 to 1.2 V, depending on the layer, so only the mean of many is a prediction. A state's shares are as the DFT code divides it among the atoms, and another division would give other shares.", "zero_of_the_shifts": "The blank only adds HfO₂ to HfO₂, which should shift nothing, yet its vacuum step lies 0.26 ± 0.05 V from that of the stack with no layer, for an unknown cause. So the zero of these shifts is unsure by about that much, and those from the blank were mostly more negative than the measured ones.", "threshold_shift_of_all_cells_V": {"mean": -0.751, "standard_error": 0.082, "cells": 127, "mean_from_the_stack_with_no_layer": -0.49}, "r2SCAN": {"vacuum_step_hafnia_less_silica_eV": -0.044, "slab_gap_eV": 4.071, "highest_filled_state_shares": {"O": 0.95, "Si": 0.0, "Hf": 0.05, "Li": 0.0, "Y": 0.0}, "lowest_empty_state_shares": {"O": 0.63, "Si": 0.26, "Hf": 0.06, "Li": 0.05, "Y": 0.0}, "threshold_shift_V": -1.515, "largest_force_left_eV_per_angstrom": 0.106, "dopants": {"Li": {"effective_coordination_number": 2.81, "oxygen_bond_angstrom": 1.972, "share_of_its_oxygens_on_Si": 0.69, "share_of_its_oxygens_on_Hf": 0.69}, "Y": {"effective_coordination_number": 5.51, "oxygen_bond_angstrom": 2.287, "share_of_its_oxygens_on_Si": 0.5, "share_of_its_oxygens_on_Hf": 0.7}}, "Si_O_Si_bridges": 38, "oxygens_on_one_Si": 20, "O_O_bonds": 0}, "structure_from_the_learned_potentials": {"cell_angstrom": [10.5, 10.5, 28.0], "elements": "O O Si O O O O Si Si O O Si O O O Si O O Si Si Si O O Si O O O Si O O Si Si O O O O O Si Si O O O Si Si O O Si O O Si O O O O O O O O O Si O Si Si O O O O Si Si O O Si O Hf O Hf O Hf Hf O O Hf Hf O O O O Hf O O O O O O O Hf O Hf O Hf O Hf O O Hf O O Hf O O O Hf O Hf O O O O O Hf O O O Hf O O O O Hf Hf O Hf Hf Hf O O O Hf O O O O O Hf Li O Li Li O O Y Li O O O Li Li Y", "tags": "01110100010100111001001000001100110001001010111011101010000110101111011111221112112122221122211211111212211122222222111112111212122112122221122211111111111111", "positions_angstrom": [[2.293, 9.936, 7.226], [8.0, 0.512, 9.758], [5.704, 7.452, 17.208], [2.608, 5.79, 10.617], [10.026, 10.475, 7.431], [9.507, 8.346, 11.406], [7.614, 9.796, 6.122], [3.198, 8.731, 6.631], [0.568, 2.601, 8.699], [5.38, 0.411, 10.678], [9.346, 1.275, 5.334], [5.589, 6.775, 12.303], [1.461, 1.271, 8.707], [9.196, 4.045, 5.465], [10.132, 0.821, 16.915], [6.748, 6.162, 9.758], [1.252, 2.242, 18.135], [6.15, 9.936, 8.278], [1.002, 10.329, 8.125], [7.914, 0.447, 13.059], [3.392, 6.002, 7.508], [3.493, 7.612, 7.784], [9.098, 10.47, 13.964], [0.441, 7.893, 5.831], [5.853, 1.203, 6.316], [0.282, 7.858, 7.473], [1.754, 5.787, 7.574], [6.083, 5.442, 6.773], [7.458, 7.645, 10.03], [5.456, 6.174, 10.794], [0.398, 6.431, 8.283], [9.341, 2.633, 6.255], [6.19, 7.528, 15.667], [3.87, 3.365, 10.633], [2.081, 8.043, 5.559], [0.166, 2.857, 7.157], [4.703, 9.292, 6.15], [2.969, 4.375, 9.839], [6.062, 10.117, 6.661], [10.09, 9.16, 5.25], [8.803, 5.479, 14.583], [6.029, 2.026, 8.777], [3.043, 0.563, 14.186], [9.2, 10.286, 6.026], [0.836, 9.325, 9.388], [1.476, 3.762, 9.368], [0.316, 9.178, 10.905], [9.614, 5.577, 7.687], [10.356, 0.235, 11.177], [8.255, 4.138, 15.333], [9.799, 2.461, 9.786], [6.267, 6.156, 8.216], [8.066, 4.751, 16.862], [4.55, 5.86, 6.306], [5.043, 5.788, 13.424], [10.116, 6.56, 5.319], [7.469, 5.895, 6.0], [5.995, 3.833, 6.777], [8.076, 2.392, 7.234], [6.394, 0.55, 9.433], [8.523, 9.408, 16.508], [9.087, 5.544, 6.111], [9.152, 1.222, 10.666], [3.85, 4.76, 8.477], [1.493, 8.183, 11.527], [3.482, 0.791, 12.596], [7.516, 4.818, 10.095], [1.29, 6.533, 11.209], [6.465, 2.39, 7.259], [8.357, 1.653, 12.027], [0.256, 6.44, 9.877], [7.918, 8.179, 11.495], [6.404, 4.521, 19.108], [8.286, 0.132, 18.124], [4.662, 0.505, 20.741], [8.154, 1.767, 22.32], [7.36, 9.649, 12.064], [0.943, 5.616, 18.509], [2.841, 8.3, 17.052], [6.4, 2.918, 22.748], [4.09, 9.793, 14.438], [5.142, 10.128, 12.554], [9.9, 4.352, 21.217], [9.909, 9.911, 19.102], [4.661, 5.755, 20.735], [9.907, 0.476, 22.694], [1.15, 0.51, 20.736], [4.656, 7.014, 22.317], [1.508, 9.689, 16.806], [4.801, 8.823, 17.45], [9.909, 8.168, 22.747], [8.157, 8.483, 20.933], [4.659, 8.482, 20.928], [6.559, 9.968, 19.109], [4.491, 4.034, 16.337], [4.655, 1.767, 22.32], [4.748, 2.28, 18.034], [4.577, 4.335, 18.364], [2.006, 7.246, 18.345], [5.441, 2.245, 15.907], [4.554, 6.287, 17.33], [1.151, 1.767, 22.318], [2.868, 7.292, 15.302], [1.151, 3.234, 20.927], [1.153, 7.018, 22.313], [2.999, 10.045, 18.908], [3.622, 1.781, 15.114], [10.372, 9.912, 15.419], [6.41, 0.476, 22.691], [4.654, 3.229, 20.925], [2.903, 5.725, 22.679], [9.907, 9.604, 21.22], [8.15, 5.76, 20.736], [2.902, 4.348, 21.214], [8.151, 3.233, 20.929], [1.145, 5.758, 20.733], [1.504, 0.172, 14.337], [2.768, 4.538, 19.066], [7.013, 7.195, 18.095], [8.156, 5.568, 18.681], [2.54, 4.703, 14.603], [2.904, 8.165, 22.745], [6.447, 0.688, 13.743], [4.887, 0.297, 18.52], [9.699, 6.695, 17.993], [6.404, 5.725, 22.693], [10.41, 7.889, 15.155], [6.404, 8.166, 22.75], [4.085, 5.662, 15.137], [6.41, 9.6, 21.222], [8.162, 0.509, 20.738], [1.104, 0.35, 18.495], [9.99, 2.891, 17.352], [6.402, 4.352, 21.219], [6.021, 0.549, 16.738], [9.902, 2.919, 22.747], [2.904, 0.476, 22.687], [8.156, 7.015, 22.321], [2.903, 2.916, 22.745], [9.498, 3.099, 15.403], [9.831, 4.32, 19.077], [1.156, 8.484, 20.923], [9.9, 5.726, 22.689], [2.907, 9.6, 21.22], [5.779, 9.549, 15.581], [0.66, 5.837, 12.47], [3.116, 8.286, 13.659], [2.417, 3.336, 15.921], [7.191, 7.16, 12.535], [4.752, 8.186, 12.377], [0.612, 5.758, 14.628], [9.268, 4.534, 10.2], [0.814, 4.645, 16.777], [6.862, 3.352, 15.014], [8.29, 2.085, 18.074], [3.642, 1.64, 10.942], [5.731, 3.728, 10.289], [8.489, 7.274, 16.08]]}, "structure_after_r2SCAN": {"cell_angstrom": [10.5, 10.5, 28.0], "elements": "O O Si O O O O Si Si O O Si O O O Si O O Si Si Si O O Si O O O Si O O Si Si O O O O O Si Si O O O Si Si O O Si O O Si O O O O O O O O O Si O Si Si O O O O Si Si O O Si O Hf O Hf O Hf Hf O O Hf Hf O O O O Hf O O O O O O O Hf O Hf O Hf O Hf O O Hf O O Hf O O O Hf O Hf O O O O O Hf O O O Hf O O O O Hf Hf O Hf Hf Hf O O O Hf O O O O O Hf Li O Li Li O O Y Li O O O Li Li Y", "tags": "01110100010100111001001000001100110001001010111011101010000110101111011111221112112122221122211211111212211122222222111112111212122112122221122211111111111111", "positions_angstrom": [[2.293, 9.936, 7.226], [8.01, 0.506, 9.741], [5.723, 7.068, 17.084], [2.646, 5.784, 10.6], [10.026, 10.475, 7.431], [9.528, 8.306, 11.387], [7.614, 9.796, 6.122], [3.198, 8.731, 6.631], [0.568, 2.601, 8.699], [5.387, 0.384, 10.659], [9.346, 1.275, 5.334], [5.682, 6.596, 12.25], [1.461, 1.271, 8.707], [9.196, 4.045, 5.465], [10.121, 0.435, 16.783], [6.874, 6.085, 9.707], [1.238, 1.856, 17.995], [6.15, 9.936, 8.278], [1.002, 10.329, 8.125], [7.875, 0.331, 13.036], [3.392, 6.002, 7.508], [3.493, 7.612, 7.784], [9.039, 10.26, 13.906], [0.441, 7.893, 5.831], [5.853, 1.203, 6.316], [0.282, 7.858, 7.473], [1.754, 5.787, 7.574], [6.083, 5.442, 6.773], [7.481, 7.602, 10.0], [5.596, 5.942, 10.758], [0.398, 6.431, 8.283], [9.341, 2.633, 6.255], [6.179, 7.102, 15.531], [3.866, 3.333, 10.63], [2.081, 8.043, 5.559], [0.166, 2.857, 7.157], [4.703, 9.292, 6.15], [2.977, 4.352, 9.835], [6.062, 10.117, 6.661], [10.09, 9.16, 5.25], [8.866, 5.094, 14.432], [6.029, 2.026, 8.777], [2.986, 0.289, 14.059], [9.2, 10.286, 6.026], [0.874, 9.315, 9.391], [1.476, 3.768, 9.361], [0.339, 9.143, 10.905], [9.614, 5.577, 7.687], [10.362, 0.192, 11.179], [8.295, 3.749, 15.156], [9.828, 2.43, 9.822], [6.267, 6.156, 8.216], [8.118, 4.316, 16.699], [4.55, 5.86, 6.306], [5.126, 5.573, 13.323], [10.116, 6.56, 5.319], [7.469, 5.895, 6.0], [5.995, 3.833, 6.777], [8.076, 2.392, 7.234], [6.403, 0.553, 9.428], [8.519, 9.014, 16.362], [9.087, 5.544, 6.111], [9.16, 1.182, 10.677], [3.85, 4.76, 8.477], [1.504, 8.127, 11.532], [3.424, 0.565, 12.479], [7.722, 4.785, 9.995], [1.304, 6.49, 11.179], [6.465, 2.39, 7.259], [8.343, 1.566, 12.042], [0.275, 6.45, 9.864], [7.946, 8.104, 11.469], [6.434, 4.113, 18.937], [8.298, -0.248, 17.988], [4.682, 0.085, 20.568], [8.174, 1.347, 22.147], [7.33, 9.555, 12.0], [0.973, 5.189, 18.347], [2.856, 7.965, 16.995], [6.42, 2.498, 22.576], [4.078, 9.546, 14.293], [5.124, 9.95, 12.462], [9.92, 3.933, 21.045], [9.922, 9.503, 18.937], [4.681, 5.335, 20.563], [9.927, 0.057, 22.521], [1.171, 0.091, 20.564], [4.676, 6.595, 22.144], [1.472, 9.282, 16.653], [4.856, 8.463, 17.288], [9.93, 7.748, 22.574], [8.177, 8.063, 20.761], [4.679, 8.062, 20.756], [6.569, 9.589, 18.942], [4.565, 3.707, 16.159], [4.675, 1.347, 22.147], [4.77, 1.91, 17.839], [4.606, 3.95, 18.204], [2.006, 6.834, 18.202], [5.461, 1.882, 15.71], [4.555, 5.931, 17.24], [1.172, 1.348, 22.146], [2.919, 6.99, 15.214], [1.171, 2.815, 20.754], [1.173, 6.598, 22.141], [3.018, 9.629, 18.695], [3.573, 1.488, 15.001], [10.338, 9.548, 15.286], [6.431, 0.057, 22.519], [4.674, 2.809, 20.752], [2.924, 5.305, 22.506], [9.927, 9.185, 21.048], [8.17, 5.341, 20.564], [2.923, 3.928, 21.042], [8.172, 2.814, 20.756], [1.166, 5.338, 20.561], [1.462, -0.146, 14.202], [2.789, 4.124, 18.892], [7.046, 6.792, 17.941], [8.179, 5.153, 18.516], [2.607, 4.437, 14.416], [2.924, 7.745, 22.572], [6.377, 0.547, 13.686], [4.914, -0.065, 18.351], [9.723, 6.271, 17.804], [6.425, 5.306, 22.52], [10.383, 7.544, 14.968], [6.424, 7.747, 22.578], [4.146, 5.37, 15.017], [6.43, 9.181, 21.05], [8.182, 0.09, 20.566], [1.101, -0.033, 18.34], [9.983, 2.502, 17.185], [6.423, 3.932, 21.047], [6.041, 0.194, 16.566], [9.922, 2.499, 22.574], [2.924, 0.056, 22.514], [8.176, 6.595, 22.148], [2.923, 2.497, 22.572], [9.497, 2.668, 15.225], [9.855, 3.912, 18.905], [1.176, 8.065, 20.75], [9.921, 5.307, 22.516], [2.927, 9.181, 21.047], [5.752, 9.152, 15.496], [0.636, 5.694, 12.358], [3.16, 8.016, 13.61], [2.442, 3.047, 15.741], [7.274, 7.037, 12.501], [4.826, 7.991, 12.258], [0.665, 5.456, 14.527], [9.404, 4.497, 10.58], [0.861, 4.247, 16.589], [6.882, 3.018, 14.814], [8.303, 1.702, 17.945], [3.693, 1.588, 10.943], [5.728, 3.813, 10.418], [8.495, 6.884, 15.933]]}, "run_times": ["melt and quench of 2 cells with the learned potential PET-MAD, 64 runs (158 atoms): 1,985 to 5,179 s each on 4 vCPUs (AMD EPYC, Intel Xeon).", "r²SCAN relaxation, 127 runs (158 atoms): 90 to 595 s each on 16 vCPUs (AMD EPYC, Intel Xeon).", "HSE06 single point, 4 runs (158 atoms): 403 to 1,016 s each on 16 vCPUs (AMD EPYC, Intel Xeon)."]}